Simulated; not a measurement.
{"formula": "Ag3BiO3", "space_group": "I4_1", "property": "point defect", "of": {"defect": "Ag on Bi's site", "site": ["Bi", "8b", 0.0986, 0.7783, 0.6299]}, "method": {"name": "r²SCAN supercell at one k-point, searched from several starting structures in PBEsol, corrected for its size, and set against HSE06's band edges", "program": "VASP 6.6.1, with our DFT code for the band edges and the permittivity, and pydefect 0.10.1 for the correction"}, "notes": ["The remaining notes are on the crystal's structure and ground state.", "r²SCAN puts Cu's and Ag's filled d levels too high, so such a compound's gap is typically 0.8 to 1.5 eV too narrow, and can close."], "caution": "Some of these results are doubtful; see the notes after them.", "values": {"host_band_gap_eV": 2.62, "stable_charges": null, "transition_levels": [{"charges": "0/-1", "above_valence_band_eV": null, "below_conduction_band_eV": null}, {"charges": "-1/-2", "above_valence_band_eV": null, "below_conduction_band_eV": null}], "formation_energy_with_fermi_level_at_valence_band_top_eV": {"0": null, "-1": null, "-2": 3.19, "-3": 5.97, "-4": 8.57}, "formation_energy_with_fermi_level_in_mid_gap_eV": null, "growth_for_these_energies": {"chemical_potentials_from_elements_at_0_K_eV": {"Ag": 0.0, "Bi": -2.45}, "in_equilibrium_with": ["solid Bi₂O₃ from the Materials Project", "solid Ag₅BiO₄ from the Materials Project", "solid Ag₃O from the Materials Project"]}, "unpaired_electrons": {"0": 0, "-1": null, "-2": 0}}, "structure": {"cell": {"a": 14.276, "c": 8.783}, "sites": [["Ag", "8b", 0.0001, 0.2295, 0], ["Ag", "8b", 0.0263, 0.5886, 0.1168], ["Ag", "8b", 0.054, 0.4095, 0.7849], ["Ag", "8b", 0.0595, 0.9169, 0.2253], ["Ag", "8b", 0.1449, 0.1965, 0.7666], ["Ag", "8b", 0.1492, 0.7158, 0.2464], ["Bi", "8b", 0.0986, 0.7783, 0.6299], ["Bi", "8b", 0.0994, 0.2716, 0.3777], ["O", "8b", 0.0376, 0.9075, 0.6637], ["O", "8b", 0.0354, 0.3994, 0.3377], ["O", "8b", 0.0443, 0.2822, 0.6525], ["O", "8b", 0.0429, 0.7945, 0.3617], ["O", "8b", 0.1254, 0.245, 0.1317], ["O", "8b", 0.1277, 0.7558, 0.8762]], "relaxed_in": "r²SCAN", "starting_structure": "a measured one from the Crystallography Open Database"}, "ground_state": {"method": "r²SCAN", "program": "our DFT code", "energy_above_hull_meV_per_atom": 3, "magnetic_order": "none"}, "notes_on_the_results": {"notes": ["Charges from 0 to −4 were calculated, in a supercell of 112 atoms whose images lie 11.0 Å apart. There, at one mean-value k-point, away from Γ, VASP relaxed 18 defect structures with PBEsol, and then, with r²SCAN, the best at each charge that the defect held. A relaxation stops, often at its first step in the second functional, once it is predicted to gain under 4 meV more in the first or 8 meV in the second, and that gain is counted. One that runs out of steps may have up to 50 meV left. The size correction (after Kumagai and Oba) uses a static permittivity of 15.0 to 17.0 by axis. Of two sites it is on the one that is lowest at a charge of −2, by 0.34 eV in PBEsol. Its other charges were started only there, and on another site its levels may differ.", "Aligned by the mean electrostatic potential, HSE06's valence-band top lies 0.59 eV below r²SCAN's, and its conduction-band bottom 0.18 eV above r²SCAN's, whose gap is 1.85 eV with the supercell's settings. These values leave out spin–orbit coupling, which narrows the ground state's gap by 0.08 eV. Unless it is said below, a deep level stays put while those edges move, so its depth changes by that edge's shift.", "At a charge of −2, it has 4 O at 2.26 to 2.74 Å, where Bi had 5 O at 2.06 to 2.62 Å (of which 1 O is now 3.42 Å away), and lies 0.3 Å off the site, and one O atom has moved 1.1 Å away from the defect's site. At a charge of −1, with one unpaired electron and 50% of the atoms' spin on one O and one Ag, it has 3 O at 2.18 Å, where Bi had 4 O at 2.06 to 2.50 Å (of which 1 O is now 3.30 Å away), and one O atom has moved 1.0 Å away from the defect's site. At a charge of 0, it has 3 O at 2.12 Å, where Bi had 4 O at 2.06 to 2.50 Å (of which 1 O is now 2.68 Å away).", "At a charge of −4 it or the atoms near it can rearrange, but the best such structure that was found seems to miss being stable by 0.14 eV (which isn't settled) where it comes nearest: it has 3 O at 2.24 to 2.66 Å, where Bi had 5 O at 2.06 to 2.62 Å (of which 2 O are now 3.13 to 3.76 Å away), and lies 0.5 Å off the site, and 2 O atoms have moved 1.1 to 1.2 Å off their sites.", "By these energies the crystal can't form from O₂ at 1000 K and 1 bar (−1.10 eV for O), so, of the growths that its competing phases allow, the one that needs the least of that gas is taken, whether or not it is the best. These energies put the crystal 3 meV per atom above its competing phases of other formulas, which is within the functional's error, so it is taken as level with them, which narrows the chemical potentials' range or fixes them.", "Where Ag has a partly filled d or f shell, its levels are less sure, since r²SCAN misplaces such a shell. No run was made at a positive charge, since the search stops where PBEsol shows no level of the defect's own for more holes, so such a state isn't ruled out. Not every starting structure settled in the search for a distortion that traps a hole at a charge of −4, so a lower state at a charge of −3 may have been missed.", "This method gives each carrier all of its band edge's move from r²SCAN to HSE06, or none of it, though a carrier may really take a part. Carriers that several atoms near the defect share are given none, which may leave the calculated state too low at a charge of 0 and −1. So the energy at a charge of 0 or −1 turns on that, and isn't settled. That leaves the list of stable charges and the levels (0/−1) and (−1/−2) unsettled.", "These further numbers aren't settled. At a charge of −3 the search for a trapped hole found one that is bound by 2.16 eV, but its level reached the gap's other edge, where this method can't follow it. The distortion that traps the hole costs 0.34 eV, so that its light would peak at 0.12 eV.", "With the Fermi level near enough to the conduction-band bottom its energy is below zero, so it would form until it had pushed the Fermi level back.", "The size correction reaches 1.6 eV, so the energy at a charge of −4 is less sure. Each charge's spin was chosen at a k-point that splits degenerate levels, and in PBEsol unless another came close there, so a higher one may be the true one. Only the nearest neighbours are listed, so longer bonds may be left out. In such a compound of Bi, HSE06's gap may be too wide as well as too narrow, and the levels' depths err with it. The edges' error also passes into the formation energies of charged states, and of those with a shallow or localised carrier.", "At some charges this defect may be lower with a carrier that traps itself beside it, since such a trap wasn't sought at every charge. So the values that this is likeliest to change aren't given, and the others are for the structures that were found."], "on_the_method": {"known_error": "This sort of defect wasn't checked systematically, but donors' levels deeper than 0.1 eV were 0.4 eV from measured ones on average, and anion vacancies' 0.6 eV; formation energies were 0.5 eV off for Schottky and Frenkel pairs, nearly all in halides, and a like calculation of neutral oxygen vacancies was 0.8 eV off."}}, "run_times": {"this_property": ["Our DFT code, HSE06 single point with band energies (56 atoms, 2×2×2 k-mesh, bands at 2 k-points): 8.8 min on 32 vCPUs (Intel Xeon).", "Our DFT code, r²SCAN single point with band energies (56 atoms, 24 k-points, bands at 4 k-points): 39 s on 16 vCPUs (Intel Xeon).", "Our DFT code, r²SCAN DFPT Γ-point phonons, permittivity and Born charges with their ground state (56 atoms, 3×3×3 k-mesh, further k-points of its own for the field's response): 21 min on 16 vCPUs (Intel Xeon).", "pydefect, finite-size charge corrections, 28 runs: 2 to 9 s each on 4 vCPUs (AMD EPYC), summing to 82 s.", "Its runs, timed or not, include those on the perfect crystal, and any on an element, but not those behind its hull of competing phases."]}}